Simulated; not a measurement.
{"title": "The resistivity that dilute Al adds to Cu", "method": "Plane-wave PAW DFT in our DFT code, at 570 eV with a Fermi–Dirac smearing of 0.1 eV. In a small cell of 64 sites, r²SCAN relaxed each defect from one or more shaken starts with no symmetry, and the lowest end was searched for lower electronic and magnetic states in each functional but LAK, which is run without spin, and only where r²SCAN finds no moment. A moment that gains under 0.01 eV is dropped. That form, and up to two within 0.2 eV of it, were then relaxed with their symmetry held in a large cell of 216 sites at the crystal's own lattice, which chose between them. The resistivity is that of a lone defect in the infinite metal, to all orders in the large cell's self-consistent potential (on 4×4×4 k-points), and is averaged over its equivalent sites and orientations. One at.% is one defect for each 100 of the crystal's atoms. PBEsol, RPBE and LAK take the same structure, scaled to their own volume of the crystal. It's the cold, dilute limit, with no phonons, clusters or Kondo effect, and with no spin–orbit coupling unless that is named.", "our tests": "In our r²SCAN tests on about ten symmetric defects in six good metals, a denser mesh or a smearing of 0.04 eV changed the resistivity by at most 2%, and a cell of half the size by at most 4% (or 5% for one very weak scatterer). On 28 impurities' places, about twice as many fresh starts of the same kinds found nothing lower by more than about 0.01 eV, but other kinds of start often did. The functionals' spread is no bound on the error. Where H, B, C, N, O, F, P, S, Cl or Ar stands for a host atom, it was also searched from farther off that site. That found a lower form or pair at about one site in five, as their records say. Other guests had that search only in a few roomy hosts. About 600 of the searched sites also had a wider search in VASP, which led to a still lower form or pair at about 4% of them, so some of the rest probably have one too.", "lab check": "This method passed its lab check on elemental metals. The main method differed from the measured residual resistivities of 67 solutes and vacancies, in 12 elemental metals, by 30% on average, where our limit for passing is 35%. The 6 vacancies were off by a factor of 1.6 on average (5 too high), and the 12 solutes in cobalt by a factor of 1.6 on average (11 too low). The worst was a magnetic solute, too low by a factor of 4.9 in r²SCAN, but within a quarter in three other functionals. The main method differed from 6 less certain values, among them Ru's only two, by a factor of 2.3 on average. We found no measurement for Rh, Ir or a compound.", "host": {"formula": "Cu", "structure": "fcc", "space group": "Fm-3m (225)", "a, b and c in r²SCAN, Å": [3.576, 3.576, 3.576]}, "defects": [{"defect": "Al on the Cu site", "the added resistivity in the dilute limit, in µΩ·cm per at.%, as a mean over directions": {"r²SCAN": 1.15, "PBEsol": 1.07, "RPBE": 1.12, "LAK": 1.31}, "the methods' range, as % of their mean": 21, "that resistivity from the small cell, in r²SCAN": {"relaxed": 1.16, "with the host's atoms left on their sites": 1.19}, "the relaxed defect, in r²SCAN": {"nearest atoms' distances from it, Å (and those of their sites in the perfect crystal)": ["12 Cu at 2.55 (2.53)"], "largest move of a host atom, Å": 0.02, "swelling of the crystal at a fixed number of sites, Å³, from the stress": 2.6, "Bader charge, e": 1.75}, "search": {"starts": 1}}], "series": ["The resistivity of Al in place of an atom in conductors for wiring", "The resistivity of foreign atoms on the Cu site of Cu"], "structures, in r²SCAN": {"crystal": {"primitive vectors, Å": [[0.0, 1.7879, 1.7879], [1.7879, 0.0, 1.7879], [1.7879, 1.7879, 0.0]], "atoms, Å": ["Cu 0 0 0"], "supercell, in primitive vectors": [[6, 0, 0], [0, 6, 0], [0, 0, 6]]}, "Al on the Cu site": {"place in the crystal, Å": [0.0, 0.0, 0.0], "nearest atoms, from there": ["Al 0 0 0", "Cu 1.8 1.8 0", "Cu -1.8 -1.8 0", "Cu 1.8 0 1.8", "Cu 0 -1.8 1.8", "Cu -1.8 0 -1.8", "Cu 0 1.8 -1.8", "Cu 0 1.8 1.8", "Cu -1.8 0 1.8", "Cu -1.8 1.8 0", "Cu 0 -1.8 -1.8", "Cu 1.8 0 -1.8", "Cu 1.8 -1.8 0", "Cu 0 0 3.582", "Cu 0 3.582 0", "Cu -3.582 0 0", "Cu 3.582 0 0", "Cu 0 -3.582 0", "Cu 0 0 -3.582"]}}, "run_times": ["r²SCAN relaxation of the perfect crystal in our DFT code (1 atoms): 4 s on 8 vCPUs (AMD EPYC).", "r²SCAN relaxations from several starts, without symmetry, in our DFT code (64 atoms): 452 s on 16 vCPUs (AMD EPYC).", "r²SCAN search for lower electronic states in our DFT code (64 atoms): 232 s on 16 vCPUs (AMD EPYC).", "PBEsol stresses of the perfect crystal, for its volume, in our DFT code (1 atoms): 5 s on 8 vCPUs (AMD EPYC).", "PBEsol search for lower electronic states in our DFT code (64 atoms): 96 s on 16 vCPUs (AMD EPYC).", "RPBE stresses of the perfect crystal, for its volume, in our DFT code (1 atoms): 6 s on 8 vCPUs (AMD EPYC).", "RPBE search for lower electronic states in our DFT code (64 atoms): 258 s on 16 vCPUs (AMD EPYC).", "r²SCAN relaxation in our DFT code (216 atoms): 70 s on 16 vCPUs (AMD EPYC).", "r²SCAN residual resistivity in our DFT code, 3 runs (64 to 216 atoms): 30 to 336 s each on 16 vCPUs (AMD EPYC).", "PBEsol residual resistivity in our DFT code (216 atoms): 245 s on 16 vCPUs (AMD EPYC).", "RPBE residual resistivity in our DFT code (216 atoms): 220 s on 16 vCPUs (AMD EPYC).", "LAK stresses of the perfect crystal, for its volume, in our DFT code (1 atoms): 6 s on 8 vCPUs (AMD EPYC).", "LAK residual resistivity in our DFT code (216 atoms): 375 s on 16 vCPUs (AMD EPYC).", "r²SCAN single point on the perfect supercell in our DFT code, 2 runs (64 to 216 atoms): 12 to 35 s each on 16 vCPUs (AMD EPYC).", "PBEsol single point on the perfect supercell in our DFT code (216 atoms): 30 s on 16 vCPUs (AMD EPYC).", "RPBE single point on the perfect supercell in our DFT code (216 atoms): 32 s on 16 vCPUs (AMD EPYC).", "r²SCAN stresses of the perfect crystal, for its volume, in our DFT code (1 atoms): 7 s on 8 vCPUs (AMD EPYC)."]}